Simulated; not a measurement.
{"material": "amorphous Si₂₂Te₇₈ oxide", "family": "optical oxide films and glasses", "design": {"base": "Te", "second": "Si", "second_percent": 22, "third": null, "third_percent": 0, "fourth": null, "fourth_percent": 0}, "nominal_atomic_percent": {"O": 66.67, "Si": 7.33, "Te": 26.0}, "method": "One cell of this glass, which learned potentials quenched from the melt and DFT then relaxed. One cell's values scatter about the glass's. Springs kept the hot anions from pairing. So fast a quench leaves more disorder than a real glass has, and the composition may really crystallise or unmix. VASP then calculated the cells in r²SCAN+rVV10 at one k-point, without spin. A cell counts as relaxed if no force is over 0.15 eV/Å. A learned potential proposes how the ions follow a strain or a field, and directions in which it slides are pinned. That can leave one cell's modulus a fifth too high. The moduli are Voigt's averages, an upper bound. Neighbours are counted within 1.32 times the cation's usual distance to its three nearest anions, and their means are over the cations. The mean bond length averages each kind of bond's median. The formation energy is from the elements' crystals and molecules, whose runs had their own cutoff and k-meshes, with no correction. The electrons' responses are plain r²SCAN's. The spectrum is of independent electrons on a finer mesh, with the empty bands raised by HSE06's shift. Tauc's line is fitted where α is 30,000 to 200,000 per cm, and no gap is given where it ends well below the cells' lowest transitions. The index is at 633 nm, from ε∞ in a finite field, with that spectrum's dispersion.", "check_against_measurements": {"summary": "Against measurements on dense films and bulk glasses of oxides and oxynitrides, this method's mean error, and its root-mean-square error in a change, were: density 1% low and 5% (45 cases); Young's modulus 18% low and 21% (29 cases); index 1% high and 3% (34 cases); dielectric constant κ 3% low and 37% (76 cases); Tauc gap 13% low and 23% (31 cases, and 1 with no value). Over amorphous materials of all sorts, they were 1% high and 2% for 50 bond lengths, and 1% high and 13% for 53 coordination numbers. No formation energy or thermal conductivity was compared.", "properties": {"density": {"bar": "met", "least_change_taken_as_resolved": "12%"}, "Young's modulus": {"bar": "missed, with an error in a change of 21% (23% among films), against a bar of 11% and 64% for predicting no change", "least_change_taken_as_resolved": "26%"}, "refractive index": {"bar": "missed, with an error in a change of 4.1% among films, against a bar of 3.5% and 19% for predicting no change", "least_change_taken_as_resolved": "7%"}, "dielectric constant κ": {"bar": "missed, with an error in a change of 37% (45% among films), against a bar of 15% and 90% for predicting no change", "least_change_taken_as_resolved": "57%"}, "Tauc gap": {"bar": "missed, with an error in a change of 23%, against a bar of 9% and 39% for predicting no change", "least_change_taken_as_resolved": "26%"}, "mean bond length": {"bar": "missed, with an error in a change of 2.7% among films, against a bar of 2% and 22% for predicting no change", "least_change_taken_as_resolved": "4%"}, "mean coordination number": {"bar": "missed, with an error in a change of 13% (15% among films), against a bar of 10% and 69% for predicting no change", "least_change_taken_as_resolved": "17%"}}}, "atoms_in_the_cell": {"O": 68, "Si": 8, "Te": 26}, "density_g_per_cm3": 4.922, "youngs_modulus_gpa": 46.786, "mean_coordination": 4.029, "mean_bond_length_angstrom": 1.886, "formation_energy_ev_per_atom": -1.517, "static_dielectric_constant": 15.642, "refractive_index": 2.035, "tauc_gap_ev": 3.562, "bulk_modulus_gpa": 32.1, "shear_modulus_gpa": 18.609, "electronic_dielectric_constant": 3.928, "hse06_gap_between_levels_at_gamma_ev": 3.833, "failures": [], "structure_from_the_learned_potential": {"cubic_cell_side_angstrom": 11.386, "positions_angstrom": {"O": [[6.439, 8.741, 4.401], [6.156, 10.409, 6.233], [4.0, 6.972, 5.913], [3.505, 10.993, 4.196], [2.64, 9.099, 10.944], [11.237, 5.586, 10.762], [8.366, 0.764, 4.585], [7.725, 8.195, 6.712], [4.802, 4.565, 4.537], [2.055, 8.743, 7.003], [0.904, 2.7, 6.546], [6.901, 6.216, 2.814], [8.373, 10.697, 7.368], [4.084, 4.421, 11.22], [4.43, 1.821, 2.676], [6.211, 10.925, 0.769], [9.112, 7.651, 0.213], [4.852, 6.8, 10.36], [4.063, 10.907, 7.333], [8.605, 1.315, 11.326], [9.197, 5.959, 4.067], [4.361, 11.041, 9.952], [1.701, 3.773, 9.966], [0.432, 6.695, 3.246], [8.221, 8.836, 2.43], [8.647, 3.589, 9.018], [1.743, 3.395, 4.08], [0.325, 8.287, 0.626], [7.281, 3.791, 0.077], [10.638, 0.801, 7.545], [9.959, 5.439, 1.622], [4.054, 6.513, 1.504], [1.009, 4.45, 1.539], [1.66, 1.715, 1.756], [11.198, 1.12, 4.512], [10.764, 9.559, 7.035], [9.162, 8.573, 9.108], [10.341, 3.31, 0.196], [5.769, 3.951, 9.164], [6.869, 8.332, 10.377], [1.888, 1.218, 8.758], [5.39, 2.071, 11.243], [3.382, 5.042, 8.504], [10.447, 9.992, 2.28], [1.934, 8.464, 4.377], [1.345, 6.254, 6.084], [3.635, 10.762, 1.477], [6.083, 3.444, 6.498], [6.584, 5.968, 5.825], [2.775, 5.752, 3.697], [0.962, 10.851, 0.41], [7.124, 1.738, 2.104], [8.76, 5.783, 7.227], [3.533, 2.294, 6.416], [7.416, 3.859, 4.382], [10.617, 7.503, 5.578], [10.948, 4.933, 8.24], [4.168, 8.181, 3.435], [8.608, 10.187, 11.12], [0.436, 9.479, 9.56], [1.625, 11.249, 6.434], [5.808, 1.277, 7.865], [9.798, 3.236, 3.46], [6.643, 6.551, 8.425], [10.99, 1.188, 10.198], [5.06, 8.686, 8.483], [2.329, 6.337, 10.976], [10.507, 1.064, 1.546]], "Si": [[7.407, 6.658, 6.996], [1.023, 9.39, 11.052], [3.864, 6.047, 11.381], [8.449, 8.681, 10.554], [10.195, 1.728, 0.08], [5.835, 7.569, 9.369], [11.025, 4.675, 0.709], [6.242, 4.516, 5.248]], "Te": [[5.929, 3.02, 1.41], [4.814, 11.374, 2.929], [9.913, 10.429, 8.531], [9.578, 2.069, 5.028], [1.704, 1.534, 5.305], [5.288, 1.746, 6.101], [2.382, 3.345, 2.299], [5.757, 10.61, 8.252], [6.478, 8.015, 2.638], [1.39, 5.581, 9.467], [0.204, 2.143, 8.489], [7.866, 9.765, 5.631], [2.47, 7.369, 2.72], [0.363, 7.836, 7.151], [11.102, 5.809, 4.732], [3.175, 5.301, 5.544], [9.328, 5.376, 9.03], [10.101, 8.116, 1.849], [8.49, 4.653, 2.849], [3.591, 8.81, 5.269], [7.983, 11.349, 1.262], [4.408, 9.797, 11.361], [7.018, 2.703, 9.887], [2.275, 10.747, 8.141], [0.543, 11.355, 2.189], [3.835, 3.496, 9.487]]}}, "structure_relaxed_by_dft": {"cubic_cell_side_angstrom": 11.603, "positions_angstrom": {"O": [[6.625, 8.926, 4.448], [6.288, 10.538, 6.448], [4.075, 7.194, 5.961], [3.659, 11.235, 4.15], [2.731, 9.377, 11.129], [11.554, 5.774, 11.266], [8.593, 0.774, 4.536], [7.837, 8.296, 6.834], [4.974, 4.857, 4.709], [2.062, 8.876, 7.057], [0.947, 2.615, 6.546], [7.146, 6.403, 2.954], [8.621, 10.815, 7.5], [4.152, 4.535, 11.465], [4.536, 1.906, 2.623], [6.334, 11.19, 0.687], [9.636, 8.04, 0.139], [5.014, 6.9, 10.665], [4.103, 10.875, 7.521], [8.759, 1.379, 11.443], [9.424, 6.012, 4.214], [4.432, 11.295, 10.11], [1.694, 3.874, 10.418], [0.449, 6.807, 3.281], [8.397, 8.971, 2.323], [8.506, 3.707, 9.067], [1.936, 3.361, 4.124], [0.558, 8.606, 0.861], [7.339, 3.858, 11.563], [10.932, 0.725, 7.675], [10.017, 5.541, 1.707], [4.115, 6.606, 1.561], [0.723, 4.256, 1.799], [1.776, 1.648, 1.83], [11.416, 1.202, 4.441], [11.047, 9.629, 7.242], [9.233, 8.786, 9.267], [10.384, 3.484, 0.093], [5.692, 3.972, 9.317], [7.151, 8.289, 10.818], [1.935, 1.133, 8.835], [5.451, 2.168, 11.449], [3.272, 5.069, 8.782], [10.506, 10.345, 1.963], [1.99, 8.609, 4.392], [1.411, 6.381, 6.162], [3.754, 11.038, 1.408], [6.092, 3.407, 6.58], [6.803, 5.938, 6.227], [2.825, 5.859, 3.784], [0.988, 11.148, 0.293], [7.252, 1.8, 1.998], [9.037, 6.053, 7.634], [3.573, 2.233, 6.32], [7.548, 3.996, 4.548], [10.882, 7.585, 5.69], [11.038, 4.819, 8.787], [4.228, 8.328, 3.47], [8.652, 10.462, 11.21], [0.409, 9.51, 9.847], [1.767, 11.411, 6.441], [5.682, 1.251, 7.959], [9.897, 3.306, 3.516], [6.813, 6.729, 8.719], [11.154, 1.366, 10.292], [5.291, 8.895, 8.961], [2.436, 6.507, 11.189], [10.776, 1.241, 1.409]], "Si": [[7.608, 6.785, 7.303], [1.099, 9.608, 11.286], [3.956, 6.167, 0.029], [8.658, 8.904, 10.778], [10.333, 1.875, 11.56], [6.055, 7.701, 9.756], [11.108, 4.744, 0.839], [6.38, 4.597, 5.462]], "Te": [[6.064, 3.109, 1.373], [4.916, 0.07, 2.859], [10.139, 10.525, 8.663], [9.786, 2.065, 5.026], [1.743, 1.514, 5.273], [5.344, 1.713, 6.16], [2.333, 3.362, 2.29], [5.78, 10.834, 8.476], [6.704, 8.185, 2.698], [1.32, 5.649, 9.867], [0.288, 2.086, 8.532], [7.966, 9.894, 5.826], [2.568, 7.467, 2.755], [0.438, 7.879, 7.251], [11.36, 5.931, 4.761], [3.304, 5.493, 5.617], [9.39, 5.357, 9.389], [10.398, 8.432, 1.846], [8.61, 4.774, 3.0], [3.639, 9.002, 5.244], [8.106, 0.027, 1.136], [4.491, 10.055, 11.524], [6.979, 2.768, 10.016], [2.248, 10.853, 8.161], [0.488, 0.042, 2.043], [3.766, 3.575, 9.792]]}}, "run_times": ["melt and quench on the learned potential PET-MAD-S 1.6 (with VASP's single points, to correct its pressure), 6 runs (99 to 102 atoms): 3,096 to 5,848 s each on 4 vCPUs (AMD EPYC, Intel Xeon).", "r²SCAN+rVV10 relaxation in VASP, 6 runs (99 to 102 atoms): 457 to 1,050 s each on 16 vCPUs (AMD EPYC, Intel Xeon).", "r²SCAN response to a field in VASP, 4 runs (99 to 102 atoms): 812 to 2,603 s each on 16 vCPUs (AMD EPYC, Intel Xeon).", "r²SCAN response to a field in VASP (again, by damped steps, as the Born charges had missed their sum rule) (99 atoms): 2,524 s on 16 vCPUs (Intel Xeon).", "r²SCAN+rVV10 force constants in VASP, 4 runs (99 to 102 atoms): 335 to 624 s each on 16 vCPUs (AMD EPYC, Intel Xeon).", "r²SCAN+rVV10 elastic constants in VASP, 5 runs (99 to 102 atoms): 904 to 1,732 s each on 16 vCPUs (AMD EPYC, Intel Xeon).", "HSE06 levels in VASP, 4 runs (99 to 102 atoms): 130 to 209 s each on 16 vCPUs (AMD EPYC, Intel Xeon).", "r²SCAN optical spectrum in VASP, 4 runs (99 to 102 atoms): 353 to 874 s each on 16 vCPUs (AMD EPYC, Intel Xeon).", "r²SCAN+rVV10 elastic constants in VASP, with no result: 943 s on 16 vCPUs (AMD EPYC)."]}